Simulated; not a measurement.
{"formula": "K3Dy2YTe6", "space_group": "C2/m", "property": "vacancy", "of": {"defect": "Dy vacancy", "charge": 0}, "method": {"name": "r²SCAN+rVV10 supercell, relaxed in a fixed cell", "program": "our DFT code", "known_error": "In 25 pure metals the vacancy's energy was 0.3 eV from the measured one on average and up to 1.1 eV off, and five vacancies other than O's in compounds with a gap were 0.2 to 1.1 eV too low; no alloy or metallic compound was checked, and of magnetic compounds only two oxides, whose O vacancies were 0.3 and 0.9 eV too high."}, "notes": ["It is in a supercell of 60 atoms that repeats every 13.1 Å.", "The 4f electrons of Dy are held in the core, so a vacancy's electrons or holes can't change their number here. If they do in the real crystal, the vacancy takes less energy.", "In the compound the chemical potential of Dy is at most its element's, and wherever it is lower, the vacancy costs less by as much.", "This functional tends to spread holes that may really be localised, with a distortion and a deep level, and no starting structure was made to localise a single one.", "Only the neutral defect was calculated, though in a crystal with a gap a charged one may cost less.", "The values leave out spin–orbit coupling.", "The remaining notes are on the crystal's structure and ground state.", "Dy is calculated as trivalent, with its 4f electrons held in the core, so their moment and levels are left out. Its PAW file is pslibrary's, regenerated with an added f projector that was set by agreement with VASP.", "The gap in r²SCAN+rVV10 is typically 20 to 30% too narrow, by our tests.", "With spin–orbit coupling a gap in r²SCAN+rVV10 is usually too narrow, so it needn't be nearer the real one than the gap without.", "The ground state's values with spin–orbit coupling are our DFT code's without it, plus the changes that VASP finds in r²SCAN, since our DFT code can't add it with our PAW files that hold 4f electrons in the core."], "caution": "The crystal's structure or ground state is in some doubt; see the notes after the results.", "structure": {"cell": {"a": 7.717, "b": 13.366, "c": 8.498, "beta": 107.62}, "sites": [["K", "2a", 0, 0, 0], ["K", "4g", 0, 0.3335, 0], ["Dy", "4h", 0, 0.1667, 0.5], ["Y", "2d", 0, 0.5, 0.5], ["Te", "4i", 0.2365, 0, 0.7115], ["Te", "8j", 0.2375, 0.333, 0.7116]], "relaxed_in": "r²SCAN+rVV10", "starting_structure": "a calculated one from the Alexandria database"}, "values": {"formation_energy_with_its_atom_put_in_its_element_eV": 7.42, "the_same_with_no_atom_moved_eV": 7.69, "element_as": "hcp Dy (space group P6_3/mmc; taken without spin, though weak 5d moments would lower that metal by about 20 meV per atom in r²SCAN with 4f frozen)", "change_of_net_moment_without_4f_moments_muB": null}, "ground_state": {"method": "r²SCAN+rVV10", "program": "our DFT code", "energy_above_hull_meV_per_atom": 0, "magnetic_order_without_4f_moments": "none"}, "notes_on_the_results": {"notes": ["Relaxing moves the nearest atoms: 6 Te by between 0.66 Å inwards and 0.24 Å outwards. The only distance that shortens by 0.4 Å or more, to under 3.6 Å, is Te–Te, from 4.29 to 2.81 Å.", "It has no moment in this cell, where both spins share an odd number of electrons equally, though a lone vacancy would have at least one unpaired. The crystal's gap in r²SCAN+rVV10 is 1.56 eV, and the vacancy leaves 2.0 empty states in it, about 0.9 eV above the valence band, and 1.0 holes in the valence band or near it.", "A learned potential (PET-OMat) gave DFT its first guess. It also pushed the atoms around this vacancy to look for other minima, and the lowest that it reached in that way led DFT to the form that counts. Such a search can miss a still lower one. Seven further starting structures for DFT had a new bond between two of the vacancy's anions, or one anion moved into the empty site. Those gave no clearly lower form. Also relaxed: the same site from a starting structure with bonded anions, 0.05 eV higher (its largest move is Te's 0.78 Å and its shortest new contact is Te–Te at 2.80 Å); the same site from its first guess, 0.09 eV higher (its largest move is K's 0.07 Å).", "The remaining notes are on the crystal's structure and ground state.", "The ground state's band edges weren't searched for again with spin–orbit coupling, so its gap with that may be too wide."]}, "run_times": {"this_property": ["The learned potential PET-OMat, relaxations of a supercell with a vacancy (59 atoms, 1 defect position): 36 s on 16 vCPUs (AMD EPYC).", "Our DFT code, r²SCAN+rVV10 relaxation in a fixed cell, 11 runs (4 k-points): from 27 s (59 atoms, 5 steps) to 1.9 min (59 atoms, 7 steps) on 16 vCPUs, summing to 12 min.", "Our DFT code, r²SCAN+rVV10 single point, 24 runs (59 atoms): from 24 s (4 k-points) to 2.0 min (4 k-points, spin-polarised) on 16 vCPUs, summing to 20 min.", "Our DFT code, r²SCAN+rVV10 single point, 2 runs (12 atoms): 17 s (20 k-points) and 25 s (40 k-points) on 4 vCPUs (Intel Xeon).", "Together these used 8.7 vCPU-hours.", "Its runs, timed or not, include those on the perfect crystal, but not any shared ones behind its element's energy."]}}